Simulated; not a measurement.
{"formula": "SrBiMn2O6", "space_group": "I4mm", "property": "magnetic ground state among collinear orders", "method": {"name": "r²SCAN+U (U = 1.7 eV on Mn)", "program": "dft", "known_error": "On oxides and halides with a U in our tests, it told rightly whether a magnet has a net moment or is an antiferromagnet in 158 of 184, missed measured ordered moments by 0.3 μB on average, and gave an order to 10 of 11 that really have none. Its competing phases and elements may have used any of our builds. Put on one zero, their energies agreed within 0.13 meV per atom in nine of ten, but about one magnetic run in fifty ended in another state."}, "notes": ["The moments are spins alone, and a site's is that within a sphere whose radius is about 0.4 of its atom's shortest bond.", "A label such as O2 counts that element's sites, in the structure's order.", "The values with spin–orbit coupling rest on a further run, with no atom moved and the spins started along c. All the others leave it out.", "The polarisation is averaged over about 0.1 eV."], "caution": "Some of these results are doubtful; see the notes after them.", "structure": {"cell": {"a": 5.478, "c": 7.802}, "sites": [["Sr", "2a", 0, 0, 0], ["Bi", "2a", 0, 0, 0.4554], ["Mn", "4b", 0, 0.5, 0.2566], ["O", "4b", 0, 0.5, 0.0129], ["O", "8c", 0.238, 0.238, 0.2738]], "relaxed_in": "r²SCAN+U (U = 1.7 eV on Mn)", "starting_structure": "a calculated one from the Materials Project"}, "values": {"magnetic_order": "ferromagnetic", "kind_of_order_is_decided_in_this_method": true, "net_moment_μB_per_formula_unit": 7.0, "magnetisation_T": 0.7, "site_moments_μB": {"Mn": 3.09, "O2": -0.04}, "spin_polarisation_at_fermi_level_percent": 100, "whole_band_gap_of_the_insulating_spin_eV": 3.12, "with_spin_orbit": {"sizes_of_spin_moments_μB": {"Mn": 3.09}, "net_spin_moment_μB_per_formula_unit": 6.99}, "without_it_on_the_same_k_points": {"sizes_of_spin_moments_μB": {"Mn": 3.09}, "net_spin_moment_μB_per_formula_unit": 7.0}, "list_of_orders": [{"order": "parallel spins", "energy_meV_per_magnetic_atom": 0}, {"order": "spins opposed in 1/4 of the Mn–Mn pairs at 3.87 Å and none at 3.91 Å", "energy_meV_per_magnetic_atom": 39}, {"order": "spins opposed in half of the Mn–Mn pairs at 3.87 Å and none at 3.91 Å", "energy_meV_per_magnetic_atom": 56}, {"order": "spins opposed in none of the Mn–Mn pairs at 3.87 Å and all at 3.91 Å", "energy_meV_per_magnetic_atom": 59}, {"order": "spins opposed in all of the Mn–Mn pairs at 3.87 Å and all at 3.91 Å", "energy_meV_per_magnetic_atom": 325}]}, "ground_state": {"method": "r²SCAN+U", "program": "dft", "energy_above_hull_meV_per_atom": 18}, "notes_on_the_results": {"notes": ["By their coarse meshes of k-points, the list's energies can be several meV off.", "Another structure of this formula, one from the Materials Project in space group Cm, lies 7 meV per atom below the crystal.", "The pairs that O bridges at over 140° are Mn–O–Mn at 3.87 Å (170°) and 3.90 Å (180°).", "This is the lowest state found from seven collinear starts. The list's distances and energies, per Mn, are from rougher runs with fewer k-points, on the structure relaxed from parallel spins. With the two compared states relaxed and with the full k-points, the best other state (spins opposed in none of the pairs at 3.87 Å and all at 3.91 Å) lies 36 meV per Mn higher. The list leaves out further states, from +186 up.", "The best other state, which lay at +59 meV per Mn in the rougher runs, has relaxed into a structure that differs from the ground state's by a strain of up to 2.5%. A start with parallel spins that is relaxed from there reaches no clearly lower form.", "The electrons with a U may settle in several states, and this is the lowest that a search found in this cell.", "It is a half-metal, with its gap in the minority spin.", "The crystal comes out as a metal with its U, which suits insulators: a U favours moments, and an order of charges or orbitals that would open a gap can be missed."]}}